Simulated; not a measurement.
{"formula": "Fe3O4", "space_group": "Imma", "property": "a calculation that gave no result", "of": {"calculation": "a core-hole calculation", "settings": {"element": "Fe", "functional": "hse06"}}, "method": {"name": "a core-hole calculation in HSE06, for the crystal as relaxed in r²SCAN+U (U = 2.5 eV on Fe)", "program": "dft"}, "notes": ["The remaining notes are on the crystal's structure and ground state.", "In our tests on oxides, the gap in r²SCAN with a U missed measured ones by 0.5 eV on average, and was about as often too wide as too narrow.", "r²SCAN+U can choose the wrong magnetic order, or give one to a crystal that really has none."], "structure": {"cell": {"a": 5.914, "b": 5.979, "c": 8.506}, "sites": [["Fe", "4a", 0, 0, 0], ["Fe", "4c", 0.25, 0.25, 0.25], ["Fe", "4e", 0, 0.25, 0.6309], ["O", "8h", 0, 0.0041, 0.2382], ["O", "8i", 0.2358, 0.25, 0.9982]], "relaxed_in": "r²SCAN+U (U = 2.5 eV on Fe)", "starting_structure": "a calculated one from the Materials Project"}, "ground_state": {"method": "r²SCAN+U", "program": "dft", "energy_above_hull_meV_per_atom": 0, "magnetic_order": "ferrimagnetic"}, "notes_on_the_results": {"notes": ["The DFT code gave no binding energy, since with the hole the supercell's moments or occupations changed by more than it allows for a hole."]}, "run_times": {"this_calculation": ["HSE06 single point (14 atoms, 48 k-points, spin-polarised): 12 min on 16 vCPUs (Intel Xeon).", "PBEsol+U DFPT permittivity and Born charges with their ground state (14 atoms, 200 k-points, 480-point k-mesh for the field's response in a reduced basis, spin-polarised): 3.6 min on 32 vCPUs (AMD EPYC).", "pydefect, image-charge correction: 1 s on 4 vCPUs (AMD EPYC).", "HSE06 ΔSCF core-level binding energy from a ground state and a core-hole run (56 atoms, 16 k-points, spin-polarised): 3.3 h on 32 vCPUs (AMD EPYC).", "HSE06 ΔSCF core-level binding energy from a ground state and a core-hole run, with its final state rejected (56 atoms, 16 k-points, spin-polarised): 3.3 h on 32 vCPUs (AMD EPYC).", "Together these used 217 vCPU-hours."]}}